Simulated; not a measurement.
{"formula": "C7H5Br2O2Re", "space_group": "P2_1/m", "property": "relaxed structure and formation energy", "method": {"name": "r²SCAN+rVV10", "program": "dft", "known_error": "On molecular and organic crystals with hydrogen in our tests, none with a Hubbard U, it put 14 formation energies 0.1 eV per atom below their measured enthalpies, and made volumes 5% too small, on average. Its competing phases and elements may have used any of our builds. Put on one zero, their energies agreed within 0.13 meV per atom in nine of ten, but about one magnetic run in fifty ended in another state."}, "notes": ["The values with spin–orbit coupling rest on a further run, with no atom moved. All the others leave it out.", "The hull is built from a list of measured and predicted phases of these elements, in the same method. Most of those were relaxed by a learned potential and then loosely by DFT, which in a few left the potential's cell as it was.", "In our tests the cohesive energies of 22 transition metals missed by 0.4 eV per atom on average, and a compound carries its elements' errors in proportion.", "The formation energy leaves out zero-point energy, which matters with so much hydrogen.", "The cohesive energy is relative to free atoms, and not to free molecules.", "An organic compound can lie far above the hull and still keep, since its bonds change only over high barriers.", "The groups are judged by their atoms' distances, and leave out bonds to metals.", "A label such as H1 counts that element's sites, in the structure's order.", "Our list of phases has no other structure of this formula, so none was compared."], "caution": "Some of these results are doubtful; see the notes after them.", "values": {"formation_energy_eV_per_atom": -0.257, "energy_above_hull_meV_per_atom": 222, "cohesive_energy_eV_per_atom": 5.1, "band_gap_eV": 1.82, "gap_is_direct": false, "least_direct_gap_eV": 2.09, "density_g_per_cm3": 3.4, "volume_Å3_per_atom": 13.43, "magnetic_order": "none", "formation_energy_with_spin_orbit_eV_per_atom": -0.251, "band_gap_with_spin_orbit_eV": 1.8, "least_direct_gap_with_spin_orbit_eV": 2.07, "covalent_groups_of_non_metals_per_formula_unit": {"C5H5": 1, "CO": 2}, "dimensions_of_bonding": 0, "is_polar": false, "nearest_neighbours_Å": {"H–C": 1.08, "C–O": 1.15, "Re–C": 1.91, "Re–Br": 2.6}, "neighbours": {"Re": "7 C (2 at 1.91 and 5 at 2.21 to 2.37 Å, the nearest two 79° apart) and 2 Br at 2.60 Å", "H1, H2 and H3": "1 C at 1.08 Å", "C1, C3 and C4": "1 H at 1.08 Å, 2 C at 1.41 to 1.43 Å (C–C–C 107 to 108°) and 1 Re at 2.21 to 2.37 Å", "C2": "1 O at 1.15 Å and 1 Re at 1.91 Å (O–C–Re 180°)", "O": "1 C at 1.15 Å", "Br": "1 Re at 2.60 Å"}, "lowest_mixture_of_other_formulas": [{"formula": "(H3O)Br·2H2O", "space_group": "Cc", "share_of_atoms": 0.431, "formation_energy_eV_per_atom": -0.978, "structure_is_from": "the Materials Project"}, {"formula": "C", "share_of_atoms": 0.391}, {"formula": "ReBr3", "space_group": "R-3m", "share_of_atoms": 0.105, "formation_energy_eV_per_atom": -0.439, "structure_is_by_analogy": true}, {"formula": "Re2C", "space_group": "P6_3/mmc", "share_of_atoms": 0.049, "formation_energy_eV_per_atom": -0.104, "structure_is_from": "the Materials Project"}, {"formula": "CH4", "space_group": "I-43m", "share_of_atoms": 0.025, "formation_energy_eV_per_atom": -0.258, "structure_is_from": "the Materials Project"}], "energy_above_that_mixture_meV_per_atom": 222}, "measured": ["Measured at an unlisted temperature: a = 6.340 Å, b = 12.504 Å, c = 6.494 Å and β = 109.16° (Green Chemistry, 2014; COD 7214123). The relaxed volume is 6.1% smaller. In the measured cell, the relaxed fractional coordinates put every atom but H within 0.17 Å of its measured place, and every H within 0.31 Å. A measured place of H is often rough, above all where it was found with X-rays, which hardly see H and put it too near the atom that it is bonded to.", "Measured: volume 14.30 Å³/atom (296 K, diffraction)."], "structure": {"cell": {"a": 6.211, "b": 12.187, "c": 6.371, "beta": 108.69}, "sites": [["Re", "2e", 0.0079, 0.25, 0.4667], ["H", "2e", 0.8354, 0.25, 0.8393], ["H", "4f", 0.261, 0.571, 0.4243], ["H", "4f", 0.4238, 0.6398, 0.8479], ["C", "2e", 0.77, 0.25, 0.6605], ["C", "4f", 0.2209, 0.1498, 0.6548], ["C", "4f", 0.2811, 0.6553, 0.4798], ["C", "4f", 0.3733, 0.6923, 0.7041], ["O", "4f", 0.3497, 0.0898, 0.7682], ["Br", "4f", 0.0833, 0.1113, 0.188]], "relaxed_in": "r²SCAN+rVV10", "before_relaxation": {"source": "a measured one from the Crystallography Open Database", "space_group": "P2_1/m", "cell": {"a": 6.34, "b": 12.504, "c": 6.494, "beta": 109.16}, "sites": [["Re", "2e", 0.021, 0.25, 0.4755], ["H", "2e", 0.8505, 0.25, 0.8202], ["H", "4f", 0.2332, 0.5878, 0.4158], ["H", "4f", 0.4018, 0.6499, 0.804], ["C", "2e", 0.793, 0.25, 0.669], ["C", "4f", 0.2283, 0.1507, 0.662], ["C", "4f", 0.257, 0.6583, 0.463], ["C", "4f", 0.35, 0.6936, 0.682], ["O", "4f", 0.3579, 0.0943, 0.7777], ["Br", "4f", 0.0927, 0.1147, 0.2039]]}}, "notes_on_the_results": {"notes": ["DFT reaches this structure both by itself and after a learned potential has taken the relaxation's first steps. No distortion of lower symmetry was looked for, except any that an order of spins or orbitals brings, so the crystal may be unstable against one.", "Its volume ends 6% smaller than in the measured structure from which it began. The calculation leaves out thermal and zero-point expansion.", "The strongest bonds, judged by their lengths, form separate ReH₅C₇O₂Br₂ groups, and the shortest contact between those is H–O at 2.48 Å. Between atoms other than H it is C–O at 3.27 Å.", "The formation energy is relative to hcp Re, H₂ molecules, graphite, O₂ molecules and solid Br₂.", "No moments survive from a start with parallel spins.", "The band gap is indirect, from the zone-boundary point k = (0, 0, 0.5) to the zone-boundary point k = (0.5, 0, 0). The least direct gap lies at a point near k = (0.04, 0, 0.25). Here k is in the reciprocal axes of the conventional cell.", "In our tests on crystals of molecules, so narrow a gap in r²SCAN+rVV10 was typically 25 to 40% narrower than HSE06's."]}, "run_times": {"relaxation_and_ground_state": ["The learned potential PET-MAD, first guess at the structure, which DFT may not use (34 atoms): 21 s on 4 vCPUs (AMD EPYC).", "r²SCAN+rVV10 single point, 2 runs (34 atoms, 18 k-points, spin-polarised): 6 to 9 s each on 16 vCPUs (AMD EPYC).", "r²SCAN+rVV10 single point (34 atoms, 12 k-points): 12 s on 4 vCPUs (Intel Xeon).", "r²SCAN+rVV10 relaxation, 4 runs (34 atoms): from 12 s (12 k-points, 6 steps) to 20 s (18 k-points, 13 steps) on 16 vCPUs, summing to 59 s.", "r²SCAN+rVV10 single point with band energies, 3 runs (34 atoms, 18 k-points): from 9 s (bands at 20 k-points) to 16 s (bands at 82 k-points) on 16 vCPUs (AMD EPYC), summing to 35 s.", "r²SCAN+rVV10+SOC single point with band energies (34 atoms, 12 k-points, bands at 14 k-points): 13 s on 16 vCPUs (AMD EPYC).", "Together these used 35 vCPU-minutes."]}}